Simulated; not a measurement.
{"formula": "Sr6NbO8", "space_group": "Fm-3m", "property": "band gap", "method": {"name": "HSE06, without phonons or spin–orbit coupling", "program": "dft", "known_error": "In our one test on a magnet of a 4d or 5d metal HSE06's gap was about 2 eV wider than the measured one, and in 44 magnetic insulators of 3d metals it missed by 0.7 eV on average."}, "notes": ["Whether the gap is direct is judged in the zone of the magnetic cell, which is twice as large as the crystal's primitive cell and folds its bands.", "An atomic sphere holds only a third to three quarters of a 4d or 5d ion's spin.", "The remaining notes are on the crystal's structure and ground state.", "r²SCAN can choose the wrong magnetic order, or give one to a crystal that really has none."], "caution": "Some of these results are doubtful; see the notes after them.", "structure": {"cell": {"a": 10.1}, "sites": [["Sr", "24d", 0, 0.25, 0.25], ["Nb", "4a", 0, 0, 0], ["O", "8c", 0.25, 0.25, 0.25], ["O", "24e", 0.2092, 0, 0]], "relaxed_in": "r²SCAN", "starting_structure": "a calculated one from the Alexandria database"}, "values": {"band_gap_eV": 1.33, "gap_type": "indirect", "least_direct_gap_eV": 1.43, "sizes_of_the_largest_moments_within_atomic_spheres_μB": {"Nb": 0.46}}, "ground_state": {"method": "r²SCAN", "program": "dft", "energy_above_hull_meV_per_atom": 65, "band_gap_eV": 0.28, "magnetic_order": "antiferromagnetic"}, "notes_on_the_results": {"notes": ["HSE06 can hold up moments and open a false gap in a compound of a 4d or 5d metal that is really a metal, as many ruthenates and molybdates are.", "The remaining notes are on the crystal's structure and ground state.", "A distortion to a lower symmetry strains the crystal by up to 0.6% and shifts atoms by up to 0.07 Å, which is averaged out in the structure that is given."]}, "run_times": {"this_property": ["HSE06 single point with band energies, 2 runs (30 atoms, 16 k-points, bands at 4 k-points, spin-polarised): 66 s to 2.0 min each on 16 vCPUs (AMD EPYC)."]}}